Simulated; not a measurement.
{"formula": "C10H13NO5", "space_group": "P-1", "property": "electric field gradients and quadrupole couplings", "method": {"name": "r²SCAN+rVV10", "program": "dft", "known_error": "In our tests on 74 crystals, 83 quadrupole couplings of various elements lay typically 10% from the measured ones, and within 25% four times in five, though small ones can be far off."}, "notes": ["The gradients are for atoms at rest. Vzz is the tensor's principal value of largest size. A coupling is the size of eQVzz/h, for the isotope's tabulated quadrupole moment Q (Stone, IAEA, INDC(NDS)-0833, 2021). A site's number counts its element's sites in the structure's order.", "Our tests had no ²H, and no ¹⁴N in a molecule. Where water or a CH₃, NH₃ or NH₄ group turns, a measured coupling is an average, and can be far smaller.", "The remaining notes are on the crystal's structure and ground state.", "In a crystal of molecules, the gap in r²SCAN+rVV10 was typically 35 to 45% narrower than by G₀W₀ in our tests."], "caution": "Some of these results are doubtful; see the notes after them.", "structure": {"cell": {"a": 7.525, "b": 7.562, "c": 9.812, "alpha": 79.34, "beta": 87.39, "gamma": 65.99}, "sites": [["C", "2i", 0.0096, 0.1509, 0.1484], ["C", "2i", 0.0561, 0.947, 0.7431], ["C", "2i", 0.1047, 0.7638, 0.9751], ["C", "2i", 0.1383, 0.5805, 0.2013], ["C", "2i", 0.2337, 0.9643, 0.7561], ["C", "2i", 0.2885, 0.7722, 0.9888], ["C", "2i", 0.3212, 0.5787, 0.2199], ["C", "2i", 0.3478, 0.879, 0.8753], ["C", "2i", 0.403, 0.3346, 0.8579], ["C", "2i", 0.397, 0.6743, 0.1158], ["H", "2i", 0.0304, 0.9862, 0.3526], ["H", "2i", -0.0071, 0.7026, 0.5376], ["H", "2i", 0.072, 0.5107, 0.2811], ["H", "2i", 0.1031, 0.3313, 0.9287], ["H", "2i", 0.1465, 0.1646, 0.1563], ["H", "2i", 0.1886, 0.5361, 0.6015], ["H", "2i", 0.2799, 0.0473, 0.6709], ["H", "2i", 0.3155, 0.0361, 0.4315], ["H", "2i", 0.3631, 0.2147, 0.4398], ["H", "2i", 0.3112, 0.7323, 0.4933], ["H", "2i", 0.4026, 0.501, 0.3163], ["H", "2i", 0.4856, 0.8896, 0.8833], ["H", "2i", 0.4845, 0.7266, 0.3933], ["O", "2i", 0.1316, 0.6372, 0.5198], ["O", "2i", 0.2597, 0.181, 0.4126], ["O", "2i", 0.2987, 0.332, 0.9612], ["O", "2i", 0.3535, 0.3481, 0.7345], ["O", "2i", 0.416, 0.7789, 0.4745], ["N", "2i", 0.0377, 0.6702, 0.0837]], "relaxed_in": "r²SCAN+rVV10", "starting_structure": "a measured one from the Crystallography Open Database"}, "values": {"sites": {"C1": {"Vzz_1e21_V_per_m2": 2.58, "asymmetry": 0.42}, "C2": {"Vzz_1e21_V_per_m2": 3.59, "asymmetry": 0.05}, "C3": {"Vzz_1e21_V_per_m2": -2.79, "asymmetry": 0.5}, "C4": {"Vzz_1e21_V_per_m2": 3.61, "asymmetry": 0.86}, "C5": {"Vzz_1e21_V_per_m2": 3.43, "asymmetry": 0.14}, "C6": {"Vzz_1e21_V_per_m2": 2.53, "asymmetry": 0.31}, "C7": {"Vzz_1e21_V_per_m2": 3.04, "asymmetry": 0.2}, "C8": {"Vzz_1e21_V_per_m2": 3.18, "asymmetry": 0.39}, "C9": {"Vzz_1e21_V_per_m2": 3.5, "asymmetry": 0.13}, "C10": {"Vzz_1e21_V_per_m2": 3.61, "asymmetry": 0.26}, "H1": {"Vzz_1e21_V_per_m2": 2.86, "asymmetry": 0.05, "isotope": "2H", "quadrupole_coupling_size_MHz": 0.198, "highest_NQR_line_MHz": 0.151}, "H2": {"Vzz_1e21_V_per_m2": 3.44, "asymmetry": 0.14, "isotope": "2H", "quadrupole_coupling_size_MHz": 0.238, "highest_NQR_line_MHz": 0.186}, "H3": {"Vzz_1e21_V_per_m2": 2.83, "asymmetry": 0.07, "isotope": "2H", "quadrupole_coupling_size_MHz": 0.196, "highest_NQR_line_MHz": 0.15}, "H4": {"Vzz_1e21_V_per_m2": 1.45, "asymmetry": 0.27, "isotope": "2H", "quadrupole_coupling_size_MHz": 0.1, "highest_NQR_line_MHz": 0.082}, "H5": {"Vzz_1e21_V_per_m2": 2.82, "asymmetry": 0.07, "isotope": "2H", "quadrupole_coupling_size_MHz": 0.195, "highest_NQR_line_MHz": 0.149}, "H6": {"Vzz_1e21_V_per_m2": 3.72, "asymmetry": 0.13, "isotope": "2H", "quadrupole_coupling_size_MHz": 0.257, "highest_NQR_line_MHz": 0.201}, "H7": {"Vzz_1e21_V_per_m2": 2.84, "asymmetry": 0.06, "isotope": "2H", "quadrupole_coupling_size_MHz": 0.196, "highest_NQR_line_MHz": 0.15}, "H8": {"Vzz_1e21_V_per_m2": 3.25, "asymmetry": 0.14, "isotope": "2H", "quadrupole_coupling_size_MHz": 0.225, "highest_NQR_line_MHz": 0.177}, "H9": {"Vzz_1e21_V_per_m2": 3.8, "asymmetry": 0.11, "isotope": "2H", "quadrupole_coupling_size_MHz": 0.262, "highest_NQR_line_MHz": 0.204}, "H10": {"Vzz_1e21_V_per_m2": 3.23, "asymmetry": 0.1, "isotope": "2H", "quadrupole_coupling_size_MHz": 0.223, "highest_NQR_line_MHz": 0.173}, "H11": {"Vzz_1e21_V_per_m2": 2.81, "asymmetry": 0.05, "isotope": "2H", "quadrupole_coupling_size_MHz": 0.194, "highest_NQR_line_MHz": 0.148}, "H12": {"Vzz_1e21_V_per_m2": 2.9, "asymmetry": 0.05, "isotope": "2H", "quadrupole_coupling_size_MHz": 0.2, "highest_NQR_line_MHz": 0.153}, "H13": {"Vzz_1e21_V_per_m2": 3.2, "asymmetry": 0.12, "isotope": "2H", "quadrupole_coupling_size_MHz": 0.221, "highest_NQR_line_MHz": 0.173}, "O1": {"Vzz_1e21_V_per_m2": -13.7, "asymmetry": 0.8, "isotope": "17O", "quadrupole_coupling_size_MHz": 8.47, "highest_NQR_line_MHz": 2.31}, "O2": {"Vzz_1e21_V_per_m2": -13.5, "asymmetry": 0.82, "isotope": "17O", "quadrupole_coupling_size_MHz": 8.34, "highest_NQR_line_MHz": 2.27}, "O3": {"Vzz_1e21_V_per_m2": -12.2, "asymmetry": 0.55, "isotope": "17O", "quadrupole_coupling_size_MHz": 7.54, "highest_NQR_line_MHz": 2.15}, "O4": {"Vzz_1e21_V_per_m2": -12.8, "asymmetry": 0.54, "isotope": "17O", "quadrupole_coupling_size_MHz": 7.95, "highest_NQR_line_MHz": 2.27}, "O5": {"Vzz_1e21_V_per_m2": -11.8, "asymmetry": 0.91, "isotope": "17O", "quadrupole_coupling_size_MHz": 7.32, "highest_NQR_line_MHz": 1.97}, "N": {"Vzz_1e21_V_per_m2": 2.54, "asymmetry": 0.86, "Vzz_axis": "at 86° to the line to its nearest atom, an H", "isotope": "14N", "quadrupole_coupling_size_MHz": 1.26, "highest_NQR_line_MHz": 1.21}}}, "ground_state": {"method": "r²SCAN+rVV10", "program": "dft", "energy_above_hull_meV_per_atom": 135, "magnetic_order": "none"}, "notes_on_the_results": {"notes": ["By Löwdin's projections, N's p orbital along the axis of Vzz holds 1.18 electrons, and the two across it 1.36 each on average. These counts move charge from anions to cations, so they compare only between sites with like neighbours, and to about 0.03 electron. In our tests an imbalance of under 0.2 electron followed the gradient poorly.", "Where the asymmetry is near 1, Vzz's sign and axis say little.", "The remaining notes are on the crystal's structure and ground state.", "Its volume ends 9% smaller than in the measured structure from which it began. The calculation leaves out thermal and zero-point expansion."]}, "run_times": {"this_property": ["r²SCAN+rVV10 single point with electric field gradients (58 atoms, 80 k-points): 20 s on 16 vCPUs (AMD EPYC).", "r²SCAN+rVV10 single point (58 atoms, 80 k-points): 29 s on 16 vCPUs (AMD EPYC).", "Together these used 13 vCPU-minutes."]}}